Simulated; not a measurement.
{"formula": "LaNi2In", "space_group": "Pmma", "property": "surface energy and work function", "of": {"face": "(1 0 0)", "terminations": ["LaNiIn, with Ni at 1.32 Å beneath it as cut", "Ni, with LaNiIn at 1.32 Å beneath it as cut"]}, "method": {"name": "r²SCAN on a slab", "program": "dft", "known_error": "In our r²SCAN tests, work functions were 0.2 eV too low on average and up to 0.7 (37 faces of 16 crystals), and five elements' mean surface energies within 21% of measurement; compounds' are untested."}, "notes": ["The slab has no spin, so any moment that Ni would take up at the face is left out.", "The surface stress is rough: in our test on one face of a metal, it went from 0.8 to 1.9 N/m with the mesh and the thickness.", "The slab's two sides differ, so its energy and stress are their means, and any pair of numbers is in the order of the terminations.", "The slab is bare and stoichiometric. A learned potential (PET-OMat) chose its cut and starting positions, from which r²SCAN relaxed it, with its middle held. A reconstruction may have been missed, and no other thickness was tried."], "structure": {"cell": {"a": 5.264, "b": 4.108, "c": 7.152}, "sites": [["La", "2e", 0.25, 0, 0.2716], ["Ni", "2b", 0, 0.5, 0], ["Ni", "2e", 0.25, 0, 0.8941], ["In", "2f", 0.25, 0.5, 0.6642]], "relaxed_in": "r²SCAN", "starting_structure": "a calculated one from the Materials Project", "slab": {"atoms": 24, "thickness_A": 15.8, "surface_cell": {"a": 4.11, "b": 7.15, "gamma": 90.0}}}, "values": {"mean_surface_energy_J_per_m2": 1.22, "work_function_eV": [3.13, 3.74], "mean_tensile_surface_stress_averaged_over_directions_N_per_m": 0.9, "outer_atoms_move_out_from_slab_middle_A": [{"La": 0.01, "Ni": -0.38, "In": 0.23}, {"Ni": -0.5}]}, "ground_state": {"method": "r²SCAN", "program": "dft", "energy_above_hull_meV_per_atom": 4, "magnetic_order": "none"}, "notes_on_the_results": {"notes": ["The cut breaks 13.6 La–In (3.37 Å), 13.6 La–Ni (2.89 to 3.12 Å), 13.6 Ni–Ni (2.55 to 3.04 Å) and 3.4 Ni–In (2.74 Å) bonds per nm², for the two new faces together.", "Another cut of this face gives 1.2 J/m²."]}, "run_times": {"this_property": ["The learned potential PET-OMat, first guess at the structure, which DFT may not use (8 atoms): 14 s on 4 vCPUs (AMD EPYC).", "The learned potential PET-OMat, screening and relaxations of candidate slabs, 3 runs (at most 112 atoms): from 56 s (1 face) to 2.5 min (13 faces) on 16 vCPUs, summing to 4.6 min.", "r²SCAN relaxation in a fixed cell (16 atoms, 63 k-points, cell with vacuum, 5 steps): 76 s on 4 vCPUs (Intel Xeon Platinum 8375C).", "r²SCAN single point, 2 runs: 55 s (16 atoms, 154 k-points, cell with vacuum) and 57 s (8 atoms, 1,540 k-points) on 4 vCPUs.", "r²SCAN relaxation in a fixed cell, 4 runs (cell with vacuum): from 53 s (24 atoms, 45 k-points, 5 steps) to 2.7 min (48 atoms, 25 k-points, 5 steps) on 16 vCPUs (AMD EPYC), summing to 6.0 min.", "r²SCAN single point, 8 runs: from 24 s (8 atoms, 1,456 k-points) to 2.6 min (48 atoms, 49 k-points, cell with vacuum) on 16 vCPUs (AMD EPYC), summing to 7.7 min.", "Together these used 5.1 vCPU-hours.", "These runs were for 5 cuts of its faces together."]}}